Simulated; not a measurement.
{"material": "β-Al₀.₂₅Ga₁.₇₅O₃/β-AlIn₀.₅Ga₀.₅O₃ on β-Ga₂O₃(−201)", "family": "junctions of β-Ga₂O₃'s alloys", "design": {"substrate": "beta-Ga2O3", "face": "-201", "first": "beta-Al0.25Ga1.75O3", "second": "beta-AlIn0.5Ga0.5O3"}, "junction": "β-Al₀.₂₅Ga₁.₇₅O₃/β-AlIn₀.₅Ga₀.₅O₃ on β-Ga₂O₃(−201)", "structure": "β-gallia", "substrate": "β-Ga₂O₃", "face": "(−201)", "method": {"program": "dft", "version": "0.2.0 for most permittivities and relaxations of superlattices", "settings": "PAW at 520 eV. Each layer is relaxed in r²SCAN as a strained bulk crystal. Its band edges are those of a dielectric-dependent hybrid, which is PBE0 with its share of exact exchange set once to the inverse of the layer's electronic permittivity in r²SCAN. r²SCAN adds the shifts from a finer k-mesh and from spin–orbit coupling. The potentials at the atoms of an r²SCAN superlattice line up the two layers, whose middles are held while the interfaces relax, and the barriers are the mean of its two interfaces'."}, "check_against_measurements": {"summary": "The barrier for electrons was compared with 10 measured junctions of β-(Al,Ga)₂O₃ on β-Ga₂O₃ (Bhuiyan et al., 2020, 2021 and 2023; Wakabayashi et al., 2018), each a valence offset from photoemission plus measured gaps, with up to 52% Al, which was rounded to eighths. Its mean error was 0.07 eV in a value and 0.12 eV in a change between two junctions, but nine of the ten come from one laboratory and are uncertain by 0.15 to 0.2 eV, and four are on (100), which isn't offered here since its calculated value depends by up to 0.2 eV on where the alloy's cell is cut. The barrier for holes, on which the type of alignment rests, failed its check, and the face's effect, alloys with In or more Al, other substrates and the gaps are unchecked.", "properties": {"barrier for electrons": {"bar": "met", "least_change_taken_as_resolved": "0.2 eV"}}, "failed": {"barrier for holes": "an error in a change of 0.133 eV, against a bar of 0.06 and 0.125 for predicting no change"}}, "warnings": "An alloy is one small ordered cell, the interfaces are undoped, and the atoms don't vibrate. Whether a layer could be grown, or would relax its strain, separate or take another structure, is untested.", "definitions": "The barrier for electrons is the second layer's conduction edge less the first's, and that for holes is the first's valence edge less the second's. Of the four methods, the last is the result, and the only one that the check against measurements speaks of. The substrate only sets the lattice in the plane. Strain is positive under tension, against a lattice that in an alloy is interpolated linearly between calculated ones.", "barriers_from_the_first_layer_into_the_second_eV": {"r²SCAN": {"electrons": 0.154, "holes": -0.395}, "HSE06": {"electrons": 0.076, "holes": -0.383}, "dielectric-dependent hybrid": {"electrons": 0.132, "holes": -0.251}, "that hybrid with spin–orbit coupling": {"electrons": 0.132, "holes": -0.251}}, "calculated_alignment": "staggered (type II)", "layers": [{"material": "β-Al₀.₂₅Ga₁.₇₅O₃", "is_an_ordered_model_of_an_alloy": true, "strains_along_the_cell_vectors_in_the_plane_percent": [0.47, 0.53], "principal_strains_in_the_plane_percent": [0.47, 0.53], "strain_along_the_growth_percent": -0.39, "mean_bonds_A": {"Al–O": 1.949, "Ga–O": 1.999, "Ga–O in tetrahedra": 1.846}, "electronic_permittivity_r2scan": 3.67, "share_of_exact_exchange": 0.272, "orbitals_of_the_edges_r2scan": {"valence": {"O 2p": 0.984, "Ga 3d": 0.011}, "conduction": {"O 2s": 0.313, "O 2p": 0.026, "Al 3s": 0.04, "Ga 4s": 0.609, "Ga 4p": 0.011}}, "gap_eV": {"r²SCAN": 3.155, "HSE06": 4.294, "dielectric-dependent hybrid": 5.246, "that hybrid with spin–orbit coupling": 5.247}, "structure_before_relaxing_A": {"symbols": ["O", "O", "O", "O", "O", "O", "O", "O", "O", "O", "O", "O", "Al", "Ga", "Ga", "Ga", "Ga", "Ga", "Ga", "Ga"], "cell": [[14.736743, 0.0, 0.0], [0.0, 3.039, 0.0], [3.402257, 0.0, 4.657351]], "positions": [[3.287746, 0.0, 1.010645], [10.656118, 1.5195, 1.010645], [13.053677, 0.0, 1.024617], [5.685306, 1.5195, 1.024617], [8.211023, 0.0, 1.234198], [15.579395, 1.5195, 1.234198], [9.927978, 0.0, 3.423153], [2.559606, 1.5195, 3.423153], [5.085323, 0.0, 3.632734], [12.453695, 1.5195, 3.632734], [14.851254, 0.0, 3.646706], [7.482883, 1.5195, 3.646706], [5.030906, 0.0, 0.027944], [12.399278, 1.5195, 0.027944], [13.108094, 0.0, 4.629407], [5.739723, 1.5195, 4.629407], [14.720306, 0.0, 1.79308], [7.351934, 1.5195, 1.79308], [3.418695, 0.0, 2.864271], [10.787067, 1.5195, 2.864271]]}, "structure_after_relaxing_A": {"symbols": ["O", "O", "O", "O", "O", "O", "O", "O", "O", "O", "O", "O", "Al", "Ga", "Ga", "Ga", "Ga", "Ga", "Ga", "Ga"], "cell": [[14.736743, 0.0, 0.0], [0.0, 3.039, 0.0], [3.432962, 0.0, 4.652883]], "positions": [[3.368711, 0.0, 0.991434], [10.654506, 1.5195, 1.024085], [13.08203, 0.0, 1.016661], [5.683119, 1.5195, 0.95898], [8.193188, -0.0, 1.232656], [15.615507, 1.5195, 1.220274], [9.892253, -0.0, 3.465422], [2.59702, 1.5195, 3.422], [5.134823, 0.0, 3.61963], [12.437249, 1.5195, 3.636368], [14.863628, -0.0, 3.646356], [7.541167, 1.5195, 3.656634], [5.032664, 0.0, 0.010195], [12.402279, 1.5195, 0.020639], [13.109894, -0.0, 4.644942], [5.801501, 1.5195, 4.635885], [14.74413, 0.0, 1.785835], [7.320147, 1.5195, 1.794078], [3.464988, 0.0, 2.856293], [10.758251, 1.5195, 2.89046]]}}, {"material": "β-AlIn₀.₅Ga₀.₅O₃", "is_an_ordered_model_of_an_alloy": true, "strains_along_the_cell_vectors_in_the_plane_percent": [-1.62, -0.95], "principal_strains_in_the_plane_percent": [-1.62, -0.95], "strain_along_the_growth_percent": 1.44, "mean_bonds_A": {"In–O": 2.127, "Al–O": 1.968, "Al–O in tetrahedra": 1.788, "Ga–O in tetrahedra": 1.829}, "electronic_permittivity_r2scan": 3.44, "share_of_exact_exchange": 0.291, "orbitals_of_the_edges_r2scan": {"valence": {"O 2p": 0.97, "Al 3p": 0.018}, "conduction": {"O 2s": 0.264, "O 2p": 0.135, "In 5s": 0.232, "In 5p": 0.024, "Al 3s": 0.102, "Al 3p": 0.01, "Ga 4s": 0.229}}, "gap_eV": {"r²SCAN": 2.914, "HSE06": 3.988, "dielectric-dependent hybrid": 5.126, "that hybrid with spin–orbit coupling": 5.128}, "structure_before_relaxing_A": {"symbols": ["O", "O", "O", "O", "O", "O", "O", "O", "O", "O", "O", "O", "In", "Al", "In", "Al", "Al", "Ga", "Al", "Ga"], "cell": [[14.736743, 0.0, 0.0], [0.0, 3.039, 0.0], [3.468076, 0.0, 4.728892]], "positions": [[3.302029, 0.0, 1.02617], [10.670401, 1.5195, 1.02617], [13.068157, 0.0, 1.040356], [5.699786, 1.5195, 1.040356], [8.228465, 0.0, 1.253156], [15.596837, 1.5195, 1.253156], [9.976354, 0.0, 3.475736], [2.607983, 1.5195, 3.475736], [5.136662, 0.0, 3.688536], [12.505033, 1.5195, 3.688536], [14.90279, 0.0, 3.702723], [7.534418, 1.5195, 3.702723], [5.031301, 0.0, 0.028373], [12.399673, 1.5195, 0.028373], [13.173518, 0.0, 4.700519], [5.805146, 1.5195, 4.700519], [14.745646, 0.0, 1.820624], [7.377274, 1.5195, 1.820624], [3.459173, 0.0, 2.908269], [10.827545, 1.5195, 2.908269]]}, "structure_after_relaxing_A": {"symbols": ["O", "O", "O", "O", "O", "O", "O", "O", "O", "O", "O", "O", "In", "Al", "In", "Al", "Al", "Ga", "Al", "Ga"], "cell": [[14.736743, 0.0, 0.0], [0.0, 3.039, 0.0], [3.424913, 0.0, 4.759716]], "positions": [[3.081755, -0.0, 1.149091], [10.918214, 1.5195, 0.984015], [13.233516, 0.0, 0.891192], [5.628904, 1.5195, 1.2705], [8.149829, -0.0, 1.345905], [15.51059, 1.5195, 1.293833], [10.011827, 0.0, 3.413811], [2.651066, 1.5195, 3.465883], [4.928141, -0.0, 3.868524], [12.532752, 1.5195, 3.489216], [15.079901, 0.0, 3.610625], [7.243443, 1.5195, 3.775701], [4.948573, -0.0, 0.042468], [12.594672, 1.5195, -0.066787], [13.213083, 0.0, 4.717248], [5.566984, 1.5195, 4.826503], [14.769479, 0.0, 1.810564], [7.293885, 1.5195, 1.936476], [3.392178, -0.0, 2.949153], [10.867772, 1.5195, 2.823241]]}}], "superlattice": {"thicknesses_A": {"β-Al₀.₂₅Ga₁.₇₅O₃": 14.0, "β-AlIn₀.₅Ga₀.₅O₃": 14.3}, "atoms_held": [1, 4, 7, 10, 13, 16, 19, 22, 25, 28, 31, 34, 37, 40, 43, 46, 49, 52, 55, 58, 61, 64, 67, 70, 73, 76, 79, 82, 85, 88, 91, 94, 97, 100, 103, 106, 109, 112, 115, 118], "structure_before_relaxing_A": {"symbols": ["O", "O", "O", "O", "O", "O", "O", "O", "O", "O", "O", "O", "O", "O", "O", "O", "O", "O", "O", "O", "O", "O", "O", "O", "O", "O", "O", "O", "O", "O", "O", "O", "O", "O", "O", "O", "Al", "Al", "Al", "Ga", "Ga", "Ga", "Ga", "Ga", "Ga", "Ga", "Ga", "Ga", "Ga", "Ga", "Ga", "Ga", "Ga", "Ga", "Ga", "Ga", "Ga", "Ga", "Ga", "Ga", "O", "O", "O", "O", "O", "O", "O", "O", "O", "O", "O", "O", "O", "O", "O", "O", "O", "O", "O", "O", "O", "O", "O", "O", "O", "O", "O", "O", "O", "O", "O", "O", "O", "O", "O", "O", "In", "In", "In", "Al", "Al", "Al", "In", "In", "In", "Al", "Al", "Al", "Al", "Al", "Al", "Ga", "Ga", "Ga", "Al", "Al", "Al", "Ga", "Ga", "Ga"], "cell": [[14.736743, 0.0, 0.0], [0.0, 3.039, 0.0], [5.836882, 0.0, 28.237797]], "positions": [[3.368711, 0.0, 0.991434], [6.801673, 0.0, 5.644317], [10.234635, 0.0, 10.2972], [10.654506, 1.5195, 1.024085], [14.087468, 1.5195, 5.676968], [2.783687, 1.5195, 10.329851], [13.08203, 0.0, 1.016661], [1.778249, 0.0, 5.669544], [5.211211, 0.0, 10.322427], [5.683119, 1.5195, 0.95898], [9.116081, 1.5195, 5.611863], [12.549043, 1.5195, 10.264746], [8.193188, 0.0, 1.232656], [11.62615, 0.0, 5.885539], [15.059112, 0.0, 10.538422], [0.878764, 1.5195, 1.220274], [4.311726, 1.5195, 5.873157], [7.744688, 1.5195, 10.52604], [9.892253, 0.0, 3.465422], [13.325215, 0.0, 8.118305], [16.758177, 0.0, 12.771188], [2.59702, 1.5195, 3.422], [6.029982, 1.5195, 8.074883], [9.462944, 1.5195, 12.727766], [5.134823, 0.0, 3.61963], [8.567785, 0.0, 8.272513], [12.000747, 0.0, 12.925396], [12.437249, 1.5195, 3.636368], [15.870211, 1.5195, 8.289251], [4.56643, 1.5195, 12.942134], [14.863628, 0.0, 3.646356], [3.559847, 0.0, 8.299239], [6.992809, 0.0, 12.952122], [7.541167, 1.5195, 3.656634], [10.974129, 1.5195, 8.309517], [14.407091, 1.5195, 12.9624], [5.032664, 0.0, 0.010195], [8.465626, 0.0, 4.663078], [11.898588, 0.0, 9.315961], [12.402279, 1.5195, 0.020639], [1.098498, 1.5195, 4.673522], [4.53146, 1.5195, 9.326405], [13.109894, 0.0, 4.644942], [16.542856, 0.0, 9.297825], [5.239075, 0.0, 13.950708], [5.801501, 1.5195, 4.635885], [9.234463, 1.5195, 9.288768], [12.667425, 1.5195, 13.941651], [14.74413, 0.0, 1.785835], [3.440349, 0.0, 6.438718], [6.873311, 0.0, 11.091601], [7.320147, 1.5195, 1.794078], [10.753109, 1.5195, 6.446961], [14.186071, 1.5195, 11.099844], [3.464988, 0.0, 2.856293], [6.89795, 0.0, 7.509176], [10.330912, 0.0, 12.162059], [10.758251, 1.5195, 2.89046], [14.191213, 1.5195, 7.543343], [2.887432, 1.5195, 12.196226], [13.380641, 0.0, 15.10774], [16.805554, 0.0, 19.867456], [5.493724, 0.0, 24.627172], [6.480357, 1.5195, 14.942664], [9.90527, 1.5195, 19.70238], [13.330183, 1.5195, 24.462096], [8.795659, 0.0, 14.849841], [12.220572, 0.0, 19.609557], [15.645485, 0.0, 24.369273], [15.92779, 1.5195, 15.229149], [4.61596, 1.5195, 19.988865], [8.040873, 1.5195, 24.748581], [3.711972, 0.0, 15.304554], [7.136885, 0.0, 20.06427], [10.561798, 0.0, 24.823986], [11.072733, 1.5195, 15.252482], [14.497646, 1.5195, 20.012198], [17.922559, 1.5195, 24.771914], [5.57397, 0.0, 17.37246], [8.998883, 0.0, 22.132176], [12.423796, 0.0, 26.891892], [12.949952, 1.5195, 17.424532], [16.374865, 1.5195, 22.184248], [19.799778, 1.5195, 26.943964], [15.227027, 0.0, 17.827173], [18.65194, 0.0, 22.586889], [7.34011, 0.0, 27.346605], [8.094895, 1.5195, 17.447865], [11.519808, 1.5195, 22.207581], [14.944721, 1.5195, 26.967297], [10.642044, 0.0, 17.569274], [14.066957, 0.0, 22.32899], [17.49187, 0.0, 27.088706], [17.542329, 1.5195, 17.73435], [6.230499, 1.5195, 22.494066], [9.655412, 1.5195, 27.253782], [15.247459, 0.0, 14.001117], [3.935629, 0.0, 18.760833], [7.360542, 0.0, 23.520549], [8.156815, 1.5195, 13.891862], [11.581728, 1.5195, 18.651578], [15.006641, 1.5195, 23.411294], [8.775226, 0.0, 18.675897], [12.200139, 0.0, 23.435613], [15.625052, 0.0, 28.195329], [15.86587, 1.5195, 18.785152], [19.290783, 1.5195, 23.544868], [2.142071, 1.5195, 0.066787], [10.331622, 0.0, 15.769213], [13.756535, 0.0, 20.528929], [17.181448, 0.0, 25.288645], [17.592771, 1.5195, 15.895125], [6.280941, 1.5195, 20.654841], [9.705854, 1.5195, 25.414557], [13.691064, 0.0, 16.907802], [17.115977, 0.0, 21.667518], [5.804147, 0.0, 26.427234], [6.429915, 1.5195, 16.78189], [9.854828, 1.5195, 21.541606], [13.279741, 1.5195, 26.301322]]}, "structure_after_relaxing_A": {"symbols": ["O", "O", "O", "O", "O", "O", "O", "O", "O", "O", "O", "O", "O", "O", "O", "O", "O", "O", "O", "O", "O", "O", "O", "O", "O", "O", "O", "O", "O", "O", "O", "O", "O", "O", "O", "O", "Al", "Al", "Al", "Ga", "Ga", "Ga", "Ga", "Ga", "Ga", "Ga", "Ga", "Ga", "Ga", "Ga", "Ga", "Ga", "Ga", "Ga", "Ga", "Ga", "Ga", "Ga", "Ga", "Ga", "O", "O", "O", "O", "O", "O", "O", "O", "O", "O", "O", "O", "O", "O", "O", "O", "O", "O", "O", "O", "O", "O", "O", "O", "O", "O", "O", "O", "O", "O", "O", "O", "O", "O", "O", "O", "In", "In", "In", "Al", "Al", "Al", "In", "In", "In", "Al", "Al", "Al", "Al", "Al", "Al", "Ga", "Ga", "Ga", "Al", "Al", "Al", "Ga", "Ga", "Ga"], "cell": [[14.736743, 0.0, 0.0], [0.0, 3.039, 0.0], [5.836882, 0.0, 28.237797]], "positions": [[3.273126, 0.0, 0.950349], [6.801673, 0.0, 5.644317], [10.226858, 0.0, 10.307577], [10.799842, 1.5195, 1.042244], [14.087468, 1.5195, 5.676968], [2.805414, 1.5195, 10.288648], [13.165178, 0.0, 0.916133], [1.778249, 0.0, 5.669544], [5.209699, 0.0, 10.349726], [5.586504, 1.5195, 0.936001], [9.116081, 1.5195, 5.611863], [12.53132, 1.5195, 10.249291], [8.02636, 0.0, 1.269251], [11.62615, 0.0, 5.885539], [15.073039, 0.0, 10.573956], [0.938028, 1.5195, 1.214788], [4.311726, 1.5195, 5.873157], [7.729535, 1.5195, 10.508666], [9.885983, 0.0, 3.438735], [13.325215, 0.0, 8.118305], [16.988649, 0.0, 12.706867], [2.610867, 1.5195, 3.434001], [6.029982, 1.5195, 8.074883], [9.399344, 1.5195, 12.728077], [5.132711, 0.0, 3.588677], [8.567785, 0.0, 8.272513], [11.888458, 0.0, 13.03868], [12.452681, 1.5195, 3.646834], [15.870211, 1.5195, 8.289251], [4.707214, 1.5195, 12.951998], [14.869432, 0.0, 3.632166], [3.559847, 0.0, 8.299239], [7.101425, 0.0, 12.980569], [7.527177, 1.5195, 3.679979], [10.974129, 1.5195, 8.309517], [14.208176, 1.5195, 12.932612], [4.937973, 0.0, 0.000298], [8.465626, 0.0, 4.663078], [11.881163, 0.0, 9.309473], [12.518586, 1.5195, -0.106561], [1.098498, 1.5195, 4.673522], [4.546609, 1.5195, 9.31251], [13.125041, 0.0, 4.644592], [16.542856, 0.0, 9.297825], [5.359134, 0.0, 13.955626], [5.788496, 1.5195, 4.637602], [9.234463, 1.5195, 9.288768], [12.513654, 1.5195, 14.079815], [14.790872, 0.0, 1.754872], [3.440349, 0.0, 6.438718], [6.888888, 0.0, 11.127368], [7.180957, 1.5195, 1.842843], [10.753109, 1.5195, 6.446961], [14.15507, 1.5195, 11.075117], [3.445824, 0.0, 2.812715], [6.89795, 0.0, 7.509176], [10.275085, 0.0, 12.185206], [10.78548, 1.5195, 2.902119], [14.191213, 1.5195, 7.543343], [3.079504, 1.5195, 12.121493], [13.46403, 0.0, 15.15057], [16.805554, 0.0, 19.867456], [5.495991, 0.0, 24.612885], [6.349497, 1.5195, 14.943708], [9.90527, 1.5195, 19.70238], [13.284616, 1.5195, 24.520813], [8.720621, 0.0, 14.93374], [12.220572, 0.0, 19.609557], [15.63168, 0.0, 24.35515], [16.039053, 1.5195, 15.20888], [4.61596, 1.5195, 19.988865], [8.044745, 1.5195, 24.768971], [3.882728, 0.0, 15.274011], [7.136885, 0.0, 20.06427], [10.52879, 0.0, 24.763664], [11.015241, 1.5195, 15.277429], [14.497646, 1.5195, 20.012198], [17.921104, 1.5195, 24.774896], [5.604831, 0.0, 17.430781], [8.998883, 0.0, 22.132176], [12.193755, 0.0, 26.962008], [12.952484, 1.5195, 17.427992], [16.374865, 1.5195, 22.184248], [19.862869, 1.5195, 26.926759], [15.241647, 0.0, 17.8456], [18.65194, 0.0, 22.586889], [7.441587, 0.0, 27.254896], [8.096979, 1.5195, 17.432834], [11.519808, 1.5195, 22.207581], [14.787745, 1.5195, 27.002136], [10.642656, 0.0, 17.587823], [14.066957, 0.0, 22.32899], [17.393943, 0.0, 27.059069], [17.572596, 1.5195, 17.696147], [6.230499, 1.5195, 22.494066], [9.834616, 1.5195, 27.265184], [15.317425, 0.0, 13.991385], [3.935629, 0.0, 18.760833], [7.377809, 0.0, 23.521825], [8.051509, 1.5195, 14.004148], [11.581728, 1.5195, 18.651578], [14.988768, 1.5195, 23.417102], [8.761045, 0.0, 18.680434], [12.200139, 0.0, 23.435613], [15.527571, 0.0, 28.209544], [15.884047, 1.5195, 18.787186], [19.290783, 1.5195, 23.544868], [2.287997, 1.5195, -0.05857], [10.280955, 0.0, 15.812082], [13.756535, 0.0, 20.528929], [17.159697, 0.0, 25.254344], [17.724507, 1.5195, 15.838925], [6.280941, 1.5195, 20.654841], [9.73147, 1.5195, 25.422212], [13.713368, 0.0, 16.950525], [17.115977, 0.0, 21.667518], [5.864896, 0.0, 26.391441], [6.410652, 1.5195, 16.7855], [9.854828, 1.5195, 21.541606], [13.094645, 1.5195, 26.384461]]}}, "run_times": ["r²SCAN relaxation of a strained layer in the DFT code (20 atoms): 32 s on 16 vCPUs (AMD EPYC).", "r²SCAN bands and permittivity of a strained layer in the DFT code (20 atoms): 239 s on 16 vCPUs (AMD EPYC).", "r²SCAN, HSE06, dielectric-dependent hybrid and spin–orbit levels of a strained layer in the DFT code (20 atoms): 39 s on 16 vCPUs (AMD EPYC).", "r²SCAN relaxation of a strained layer in the DFT code (20 atoms): 22 s on 16 vCPUs (AMD EPYC).", "r²SCAN bands and permittivity of a strained layer in the DFT code (20 atoms): 38 s on 16 vCPUs (AMD EPYC).", "r²SCAN, HSE06, dielectric-dependent hybrid and spin–orbit levels of a strained layer in the DFT code (20 atoms): 33 s on 16 vCPUs (AMD EPYC).", "r²SCAN relaxation of the superlattice (120 atoms): 98 s on 16 vCPUs (AMD EPYC)."]}